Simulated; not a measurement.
{"formula": "Li2MoO4", "space_group": "R-3", "property": "sound speeds, the Debye temperature, and rough estimates of the thermal conductivity", "method": {"name": "Christoffel's equation for sound, starting from the crystal as relaxed in r²SCAN+D3", "program": "dft", "run_in": "r²SCAN+D3", "by_quantity": ["Debye temperature, longitudinal speed of sound, transverse speed of sound: r²SCAN+D3, from the elastic constants"], "in_general": "The elastic constants, from strained cells in the ground state's own method, give the speeds and the Debye temperature. Cahill's model gives the conductivity of a glass, and Slack's formula a rough one for the crystal, with no scattering calculated and the anharmonicity guessed from Poisson's ratio. In our test on 51 measured crystals, with r²SCAN's elastic constants, Slack's was typically off by a factor of 2.6, either way. The ground state's own program gives the stresses. Our own scripts fit the elastic constants to them, and apply the published formulas."}, "caution": "Some of these results are doubtful; see the notes after them.", "structure": {"cell": {"a": 14.219, "c": 9.49}, "sites": [["Li", "18f", 0.0196, 0.2116, 0.414], ["Li", "18f", 0.0238, 0.2142, 0.0847], ["Mo", "18f", 0.02, 0.2154, 0.7493], ["O", "18f", 0.0012, 0.3289, 0.7481], ["O", "18f", 0.0885, 0.2142, 0.5944], ["O", "18f", 0.0906, 0.2157, 0.9035], ["O", "18f", 0.0982, 0.2082, 0.2499]], "relaxed_in": "r²SCAN+D3", "starting_structure": "a measured one from the Crystallography Open Database"}, "values": {"longitudinal_sound_speed_of_a_polycrystal_in_km/s": 4.81, "shear_sound_speed_of_a_polycrystal_in_km/s": 2.38, "Debye_mean_of_the_sound_speeds_in_km/s": 2.64, "highest_sound_speed_in_any_direction_in_km/s": 5.54, "lowest_sound_speed_in_any_direction_in_km/s": 2.09, "acoustic_impedance_of_a_polycrystal_in_MRayl": 15.0, "Debye_temperature_from_the_elastic_constants_in_K": 333, "least_lattice_thermal_conductivity_at_300_K_by_Cahill's_model_in_W/(m_K)": 0.86, "lattice_thermal_conductivity_at_300_K_by_Slack's_formula_in_W/(m_K)": 0.4}, "notes_on_the_results": {"notes": ["Sound, from the elastic constants by the DFT code's r²SCAN+D3: in a polycrystal 4.81 km/s lengthwise and 2.38 in shear, from a bulk modulus of 48.6 GPa, a shear modulus of 17.8 GPa and a density of 3.13 g/cm³. Its acoustic impedance is 15.0 MRayl.", "The three waves' speeds in km/s are 4.74, 2.34 and 2.09 along a; 5.54, 2.34 and 2.34 along c. Over all directions they range from 2.09 to 5.54.", "Debye temperature: 333 K, from a mean speed of 2.64 km/s, which is over the single crystal's directions and weights the slowest waves most.", "Cahill's model gives 0.86 W/(m K) at 300 K for the conductivity that its lattice would have as a glass, which is roughly the least that it could have.", "Slack's formula gives 0.44 W/(m K) at 300 K, for 42 atoms in the primitive cell and a Grüneisen parameter of 2.03, which is only guessed from Poisson's ratio, 0.34. No scattering of phonons was calculated. That is under the value for a glass, so one of the two estimates has failed here."]}, "run_times": {"this_calculation": ["r²SCAN+D3 relaxation in a fixed cell for the elastic constants, 5 runs (42 atoms, 32 k-points): from 29 s to 59 s (both of those: 5 steps) on 16 vCPUs, summing to 3.2 min."]}}